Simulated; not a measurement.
{"formula": "InGaSb2", "space_group": "R3m", "property": "Bader charges", "method": {"name": "r²SCAN+rVV10, with Bader's analysis of the density", "program": "our DFT code", "known_error": "In our tests on over 100 crystals, our DFT code's and VASP's mean charges of an element differed by 0.01 e in the median, and by about 0.3 e at most, in perchlorates, where our DFT code's match a calculation with all the electrons."}, "notes": ["Sites are numbered by element in the order of the structure's list, and are given only where an element's atoms differ by 0.05 e or more.", "A Bader charge is not an oxidation state: in a salt it's usually smaller, and in an alloy it also counts how the atoms share the space.", "Our own script averages the atoms' charges, and gives any maximum of the density on a bond between two like atoms of a non-metal or metalloid to those atoms.", "Electrons between the atoms, as in an electride, count as an atom's unless the density has a maximum there.", "The values leave out spin–orbit coupling."], "caution": "The crystal's structure or ground state is in some doubt; see the notes after the results.", "values": {"mean_charges_e": {"In": 0.5, "Ga": 0.39, "Sb": -0.44}, "charges_of_unlike_sites_e": {"Sb1": -0.4, "Sb2": -0.49}, "mean_basin_volumes_Å3": {"In": 26.6, "Ga": 21.7, "Sb": 38.9}}, "structure": {"cell": {"a": 4.463, "c": 21.955}, "sites": [["In", "3a", 0, 0, 0], ["Ga", "3a", 0, 0, 0.4992], ["Sb", "3a", 0, 0, 0.1284], ["Sb", "3a", 0, 0, 0.6195]], "relaxed_in": "r²SCAN+rVV10", "starting_structure": "a calculated one from the Alexandria database"}, "ground_state": {"method": "r²SCAN+rVV10", "program": "our DFT code", "energy_above_hull_meV_per_atom": 24, "magnetic_order": "none"}, "notes_on_the_results": {"notes": ["The remaining notes are on the crystal's structure and ground state.", "Another structure of this formula, one from Alexandria in space group I-42d, lies 18 meV per atom below the crystal.", "The ground state's bands, in r²SCAN+rVV10, touch or overlap only slightly, and that functional can close a real gap."]}, "run_times": {"this_property": ["Our DFT code, r²SCAN+rVV10 single point with Bader charges (4 atoms, 1,728 k-points): 27 s on 4 vCPUs (AMD EPYC)."]}}